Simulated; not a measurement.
{"formula": "Ga2ThBr6", "space_group": "Pnnm", "property": "refractive index and optical absorption", "method": {"name": "r²SCAN+rVV10 by independent particles, moved to HSE06's gap, without excitons, local fields, phonons or spin–orbit coupling", "program": "dft", "known_error": "In our tests on 54 crystals with direct gaps over 1.2 eV, it missed the refractive index measured below the gap by 3% on average, while Abbe numbers were about a quarter too high, and absorption near the edge was often only half the measured."}, "notes": ["The onsets share the error of HSE06's gap. In our tests on 31 oxides and halides of Zn, Cd, Ga, In, Ge, Sn or Sb, HSE06's gap was nearly always narrower than the measured one, by 0.55 eV on average.", "The remaining notes are on the crystal's structure and ground state.", "The gap of a halide in r²SCAN+rVV10 is typically 25 to 35% too narrow, by our tests."], "caution": "Some of these results are doubtful; see the notes after them.", "values": {"refractive_index_at_long_wavelengths": 2.03, "electronic_permittivity": 4.11, "refractive_index_at_589_nm": 2.11, "refractive_index_at_589_nm_by_polarisation": {"along a": 2.05, "along b": 2.16, "along c": 2.11}, "birefringence_at_long_wavelengths": 0.101, "birefringence_at_589_nm": 0.116, "abbe_number": 17, "onset_of_direct_absorption_at_1_per_μm_eV": 3.99, "onset_above_band_gap_eV": 0.44, "onset_of_direct_absorption_at_10_per_μm_eV": 4.31, "direct_absorption_at_589_nm_per_μm": 0, "efficiency_of_an_ideal_solar_cell_0.5_μm_thick_by_direct_absorption_percent": 0.1}, "structure": {"cell": {"a": 6.47, "b": 7.823, "c": 12.617}, "sites": [["Ga", "4e", 0, 0, 0.1669], ["Th", "2c", 0, 0.5, 0], ["Br", "4g", 0.2545, 0.2033, 0], ["Br", "8h", 0.2415, 0.6657, 0.1583]], "relaxed_in": "r²SCAN+rVV10", "starting_structure": "a calculated one from the Alexandria database"}, "ground_state": {"method": "r²SCAN+rVV10", "program": "dft", "energy_above_hull_meV_per_atom": 98, "magnetic_order": "none"}, "notes_on_the_results": {"notes": ["Every transition is moved up by 0.78 eV, which makes the least direct gap 3.67 eV, as in HSE06. The band gap in HSE06 is 3.56 eV, and without phonons nothing is absorbed between the two.", "The transition across r²SCAN+rVV10's least direct gap, at Γ, is forbidden or nearly so: its Kane energy 2|p|²/m is under 0.01 eV. The first transition at that point whose mean Kane energy is 1 eV or more lies 0.41 eV higher.", "Direct absorption that is under 1 per μm, but can still matter in a thick piece, begins at the least direct gap of 3.67 eV.", "Some polarisation reaches 1 per μm at 3.90 eV, and at 4.10 eV all of them do, a spread of 0.20 eV. By axis, it is first reached at 4.05 eV along a, 4.10 eV along b and 3.90 eV along c.", "Up to 11 eV, the mean ε₂, smoothed by 0.1 eV, has peaks of 6.0 at 6.2 eV and 3.7 at 9.5 eV.", "Spin–orbit coupling, which is left out, narrows the least direct gap by 0.10 eV, and may move the onsets by as much.", "The remaining notes are on the crystal's structure and ground state.", "Another structure of this formula, one built by analogy with a form of In₂ThBr₆, in space group C2/c, lies 28 meV per atom below the crystal."]}, "run_times": {"this_property": ["HSE06 single point with band energies (18 atoms, 18 k-points, bands at 7 k-points): 24 s on 32 vCPUs (Intel Xeon).", "r²SCAN+rVV10 single point with independent-particle optics (18 atoms, 36 k-points, 18-point k-mesh for the optics, 213 bands, k·p interpolation between the k-points): 3.6 min on 4 vCPUs (Intel Xeon).", "r²SCAN+rVV10 single point with independent-particle optics (18 atoms, 36 k-points, 1 k-point for the optics, 68 empty bands): 83 s on 4 vCPUs (Intel Xeon).", "Together these used 33 vCPU-minutes."]}}